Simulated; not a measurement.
{"fragment": "SiBr3", "formula": "SiBr3", "face": "NbSi₂(10-12)", "about": "Part of a network of reactions for the thermal atomic layer deposition of NbSi2 on itself. The slab was cut from the crystal at rev-vdW-DF2's lattice (a = 4.810, c = 6.607 Å), and is 7.6 Å thick, with its lowest 52% of atoms held and Si outermost. In rev-vdW-DF2 it had the lowest surface energy, by only 1 to 3%, of 24 endings of 6 low-index faces that aren't polar, each in its smallest cell, at chemical potentials midway between those of the film's equilibria with its two neighbouring solids. In rev-vdW-DF2's tests of this slab with Cl, CO and an adatom, a finer k-mesh than the energies' moved an energy of adsorption by up to 0.006 eV (0.5%), a wider cell (where the site was the same) by 0.01 eV (1.0%), and more held layers by 0.03 eV (2.5%), where the percentages are of those energies' mean size.", "method": "Plane-wave PAW DFT. rev-vdW-DF2 made the structures and vibrations, from starts that learned potentials proposed, and r²SCAN+rVV10, optB88-vdW and RPBE are single points on those structures. optB88-vdW is close kin to rev-vdW-DF2, so their agreement shows little, and RPBE has no dispersion, so it binds large fragments too weakly. A star marks what is adsorbed. Each fragment is alone in its cell on a clean face, where a film that grows is crowded and rough. Energies are electronic, with no zero-point energy unless they say so. The slab is Nb27Si60, with its lowest 45 atoms held, in a cell of 1.53 nm² by 25 Å, with a dipole correction. Its k-mesh is 2×2 shifted for structures and 3×3 shifted for energies, which are extrapolated from a Gaussian smearing of 0.2 eV. Each energy had a search for lower electronic states. rev-vdW-DF2's also tested for a magnet, and the other methods have spin only where it found one. Free molecules and solids were relaxed in rev-vdW-DF2 too, in cells and meshes of their own, and each method has one cutoff for them and the slab. Atoms count as bonded within 1.22 times the sum of their covalent radii plus 0.1 Å, and hollows of different stacking aren't told apart. Wavenumbers are with the slab held still, so by the reduced mass the stretch of a bond to one of its atoms is too low, by up to about half where that atom is much the lighter.", "search": "The learned potential PET-MAD relaxed 112 starts, which were made by docking it at random sites. It then tried 64 changes to the lowest. Another learned potential relaxed 144 more starts. DFT relaxed 5 of the proposed structures.", "known_errors": ["Against 9 binding energies of H, O and small molecules on Ru, Rh and Ir, derived from measurements, the mean absolute error was 0.33 eV (29% of the mean size) in rev-vdW-DF2, 0.49 (43%) in r²SCAN+rVV10, 0.33 (29%) in optB88-vdW and 0.29 (25%) in RPBE. In rev-vdW-DF2, all of them were too strong. RPBE's error is mostly that of NH₃ and two alkanes, which it binds too weakly or not at all. In rev-vdW-DF2, 7 differences between them of over 0.2 eV (0.61 on average) were 25% off, and 100% had the right sign. So rev-vdW-DF2 missed our pass mark (0.2 eV and 25%, with differences under 50% off and 85% right in sign). Trends between faces are barely tested. No measured case had a halogen, a precursor or a large ligand, or was on Mo or a compound.", "A random 75 early fragments were searched again, about three times as hard and from another seed. In rev-vdW-DF2 that found a state over 0.1 eV lower (3% of a mean formation energy) in 6 of them, by at most 0.8 eV. The larger ones among them had had about 50 to 65 starts on PET-MAD, where later ones have 112."], "first_starts_that_became_something_else_on_PET-MAD": {"SiBr2* + Br*": 30, "SiBr* + 2 Br*": 15}, "formation_energy_eV": {"reaction": "3 HBr(g) + SiH4(g) → SiBr3* + 3.5 H2(g)", "rev-vdW-DF2": -3.48, "r²SCAN+rVV10": -3.46, "optB88-vdW": -3.53, "RPBE": -2.2, "range": "1.33 eV, 42% of their mean size (0.07 eV without RPBE)", "signs": "agree"}, "in_rev-vdW-DF2": {"bonded": "Si to 1 Nb; Br to 1 Nb", "bonds_to_the_slab_Å": {"Si2–Nb(s)": [2.58], "Br3–Nb(s)": [2.97]}, "own_bonds_Å": {"Br1–Si2": 2.29, "Si2–Br3": 2.44, "Si2–Br4": 2.29}, "bader_charge_e": -0.52, "bader_charges_e": {"Br1": -0.62, "Si2": 1.27, "Br3": -0.56, "Br4": -0.62}, "work_function_eV": {"clean": 4.98, "with_it": 5.2}, "d_band_centre_of_the_bonded_atoms_when_clean_eV": 0.62, "largest_move_of_a_slab_atom_Å": 0.15, "wavenumbers_cm-1": "21 30 33 64 71 88 102 109 151 264 365 390", "structure_Å": "Br1 0.00 0.00 3.18; Si2 -1.62 -0.77 1.76; Br3 -3.14 1.13 1.78; Br4 -2.73 -2.24 3.13; Nb(s) -1.16 -1.23 -0.73; Nb(s) -2.58 1.68 -1.09"}, "doubts": ["Some of these results are doubtful; see the notes after them."], "notes_on_the_results": {"doubts": ["In DFT 3 of its 5 starts didn't stay whole, and the lowest of those became SiBr2* + Br*, so this minimum may be a high and short-lived one, whose energy is no guide to how strongly the face binds it."]}, "run_times": ["a search for a fragment's poses with the learned potential PET-MAD (91 atoms): 570 s on 16 vCPUs (Intel Xeon).", "relaxations with a learned potential, and not DFT (91 atoms): 15 s on one shared H100.", "rev-vdW-DF2 relaxation of a slab, 6 runs (87 to 91 atoms): 33 to 658 s each on 16 vCPUs (AMD EPYC, Intel Xeon).", "rev-vdW-DF2 single point on a slab, with a search for lower electronic states, 3 runs (87 to 91 atoms): 16 to 175 s each on 16 vCPUs (AMD EPYC).", "r²SCAN+rVV10 single point on a slab, with a search for lower electronic states, 2 runs (87 to 91 atoms): 89 to 402 s each on 16 vCPUs (AMD EPYC, Intel Xeon).", "optB88-vdW single point on a slab, with a search for lower electronic states, 2 runs (87 to 91 atoms): 48 to 58 s each on 16 vCPUs (AMD EPYC, Intel Xeon).", "RPBE single point on a slab, with a search for lower electronic states, 2 runs (87 to 91 atoms): 24 to 46 s each on 16 vCPUs (AMD EPYC, Intel Xeon).", "rev-vdW-DF2 force constants of an adsorbate by finite differences in the DFT code (91 atoms): 713 s on 16 vCPUs (Intel Xeon)."]}